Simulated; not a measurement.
{"formula": "ScTi2N3", "space_group": "Immm", "property": "shifts of the vibrations at Γ with pressure", "method": {"name": "harmonic modes at Γ, from force constants by perturbation theory in r²SCAN, in cells with 2% less and more volume, with the shape and atoms relaxed", "program": "The DFT code, with our own scripts for the modes and their slopes", "known_error": "In our only test on a metal, Sb, the slope was nearly twice the measured one, while in 14 insulators without moments, half of 62 measured slopes, all under 10 cm⁻¹ per GPa, were met within 0.4."}, "notes": ["A Grüneisen parameter is −d ln ν/d ln V, and a slope is that times the frequency over the bulk modulus, both at zero pressure and 0 K.", "In our tests on 20 non-magnetic metals in r²SCAN, 1.5 times the k-points along each axis changed the highest line's Grüneisen parameter by 3% or less in 18, and by 10 and 14% in the other two.", "In our tests, two codes' Grüneisen parameters differed by up to 0.15 for lines above 170 cm⁻¹, and mostly by up to 0.4 for those from 90 to 150, and none under 90 was compared.", "The k-points can move a metal's low modes far: in our tests a denser mesh raised one by half in one metal, and made a large imaginary one real in another."], "caution": "Some of these results are doubtful; see the notes after them.", "structure": {"cell": {"a": 3.044, "b": 4.321, "c": 9.139}, "sites": [["Sc", "2a", 0, 0, 0], ["Ti", "4i", 0, 0, 0.3344], ["N", "2d", 0.5, 0, 0.5], ["N", "4j", 0.5, 0, 0.1728]], "relaxed_in": "r²SCAN", "starting_structure": "a calculated one from the Alexandria database"}, "values": {"highest_mode_slope_cm-1_per_GPa": 3.8, "highest_mode_gruneisen_parameter": 1.66, "least_gruneisen_parameter_of_modes_from_50_cm-1": 1.33, "modes": [{"frequency_cm-1": 216, "symmetry": "B2g", "allowed_in": "Raman", "gruneisen_parameter": 2.94, "slope_cm-1_per_GPa": 2.4, "kinetic_energy_and_motion": "Ti 100%"}, {"frequency_cm-1": 265, "symmetry": "B3g", "allowed_in": "Raman", "gruneisen_parameter": 2.53, "slope_cm-1_per_GPa": 2.5, "kinetic_energy_and_motion": "Ti 100%"}, {"frequency_cm-1": 270, "symmetry": "B3u", "allowed_in": "infrared", "gruneisen_parameter": 1.93, "slope_cm-1_per_GPa": 2.0, "kinetic_energy_and_motion": "Sc 66%, Ti 34%"}, {"frequency_cm-1": 301, "symmetry": "Ag", "allowed_in": "Raman", "gruneisen_parameter": 1.93, "slope_cm-1_per_GPa": 2.2, "kinetic_energy_and_motion": "Ti 100%"}, {"frequency_cm-1": 329, "symmetry": "B2u", "allowed_in": "infrared", "gruneisen_parameter": 1.33, "slope_cm-1_per_GPa": 1.6, "kinetic_energy_and_motion": "Sc 56%, Ti 39%"}, {"frequency_cm-1": 345, "symmetry": "B1u", "allowed_in": "infrared", "gruneisen_parameter": 1.54, "slope_cm-1_per_GPa": 2.0, "kinetic_energy_and_motion": "Sc 69%, Ti 31%"}, {"frequency_cm-1": 449, "symmetry": "B2u", "allowed_in": "infrared", "gruneisen_parameter": 2.02, "slope_cm-1_per_GPa": 3.4, "kinetic_energy_and_motion": "N 85%; stretches Ti–N"}, {"frequency_cm-1": 488, "symmetry": "B1u", "allowed_in": "infrared", "gruneisen_parameter": 2.06, "slope_cm-1_per_GPa": 3.8, "kinetic_energy_and_motion": "N 84%; stretches Ti–N"}, {"frequency_cm-1": 489, "symmetry": "B3u", "allowed_in": "infrared", "gruneisen_parameter": 2.04, "slope_cm-1_per_GPa": 3.8, "kinetic_energy_and_motion": "N 91%; stretches Ti–N"}, {"frequency_cm-1": 497, "symmetry": "B3g", "allowed_in": "Raman", "gruneisen_parameter": 1.44, "slope_cm-1_per_GPa": 2.7, "kinetic_energy_and_motion": "N 100%; stretches Ti–N"}, {"frequency_cm-1": 539, "symmetry": "B3u", "allowed_in": "infrared", "gruneisen_parameter": 1.76, "slope_cm-1_per_GPa": 3.6, "kinetic_energy_and_motion": "N 85%; stretches Sc–N and Ti–N"}, {"frequency_cm-1": 540, "symmetry": "B2g", "allowed_in": "Raman", "gruneisen_parameter": 1.6, "slope_cm-1_per_GPa": 3.3, "kinetic_energy_and_motion": "N 100%"}, {"frequency_cm-1": 573, "symmetry": "B1u", "allowed_in": "infrared", "gruneisen_parameter": 1.53, "slope_cm-1_per_GPa": 3.3, "kinetic_energy_and_motion": "N 93%"}, {"frequency_cm-1": 586, "symmetry": "Ag", "allowed_in": "Raman", "gruneisen_parameter": 1.4, "slope_cm-1_per_GPa": 3.1, "kinetic_energy_and_motion": "N 100%; stretches Sc–N and Ti–N"}, {"frequency_cm-1": 609, "symmetry": "B2u", "allowed_in": "infrared", "gruneisen_parameter": 1.66, "slope_cm-1_per_GPa": 3.8, "kinetic_energy_and_motion": "N 87%; stretches Sc–N"}], "bulk_modulus_GPa": 265, "percent_change_of_axes_for_1_percent_of_volume": {"a": 0.33, "b": 0.34, "c": 0.34}}, "ground_state": {"method": "r²SCAN", "program": "dft", "energy_above_hull_meV_per_atom": 18, "magnetic_order": "none"}, "notes_on_the_results": {"notes": ["If it's really a metal, free electrons largely hide the infrared lines.", "A separate calculation of its harmonic spectrum, by frozen waves, found no imaginary mode at its own wavevectors."]}, "run_times": {"this_property": ["r²SCAN relaxation in a fixed cell, 6 runs (6 atoms, 1,536 k-points): from 4 s (1 step) to 24 s (3 steps) on 16 vCPUs, summing to 72 s.", "r²SCAN DFPT Γ-point phonons with their ground state, 3 runs (6 atoms, 1,536 k-points): 2.8 to 5.5 min each on 16 vCPUs, summing to 12 min.", "Together these used 3.6 vCPU-hours."]}}